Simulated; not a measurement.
{"formula": "Rb2K3InPb8", "space_group": "R-3m", "property": "orbital make-up of the electronic states", "method": {"name": "r²SCAN, with Löwdin's projections of the states", "program": "our DFT code", "known_error": "In our tests on 61 crystals, our DFT code and VASP agreed within 0.05 eV on a centre and 1 point on a share nine times in ten, but another choice of orbitals often changes a share by 10 to 60% of itself, and typically moves a centre by 0.1 eV, or by 0.3 for an early metal's d and 0.7 for a metal's p."}, "notes": ["Our DFT code projects the states on free atoms' orbitals, made orthogonal by Löwdin's method, and our own script averages over energy, so counts and shares are approximate.", "A shell's centre is the mean energy of the middle 80% of its filled states, over all its element's atoms, and its marks are the means around their 10% and 90% points. Its count includes its share of the bonds, so a formally empty shell has one too.", "Energies are from the valence-band top, and states are counted down to −17 eV. A shell may have gaps between its marks, so its centre is a mean and needn't be a level. Weight in a distant band can pull a mark far out, and the centre too.", "The shares of the highest filled and the lowest empty state are means over any states that are degenerate with them. Those within 0.3 eV can differ, since a flatter band nearby can outweigh that state.", "The rest of the states lies in shells that aren't named, such as most elements' outer s, or in no orbital, as between the atoms. Most metals' empty p shells aren't projected on, so their neighbours' counts and shares take in part of that weight.", "These states are calculated without spin–orbit coupling, which would split In 5p, Pb 6p and Rb 4p, and could mix or swap the make-up of the band edges.", "The remaining notes are on the crystal's structure and ground state.", "The ground state's two gaps alone don't show whether spin–orbit coupling has inverted the bands.", "Without spin–orbit coupling, the gap in r²SCAN of a compound of Pb, Bi or Po can be far wider than the real one, as it is in PbTe and Bi₂Te₃."], "structure": {"cell": {"a": 7.018, "c": 38.534}, "sites": [["Rb", "6c", 0, 0, 0.2799], ["K", "3a", 0, 0, 0], ["K", "6c", 0, 0, 0.181], ["In", "3b", 0, 0, 0.5], ["Pb", "6c", 0, 0, 0.3746], ["Pb", "18h", 0.1589, 0.8411, 0.5639]], "relaxed_in": "r²SCAN", "starting_structure": "a calculated one, made by putting other elements into a structure from the Materials Project or the Crystallography Open Database and relaxing it with the learned potential PET-OMat"}, "values": {"filled_shells": {"Rb 4p": {"electrons_per_atom": 6.0, "centre_eV": -12.77, "lower_mark_eV": -12.8, "upper_mark_eV": -12.7}, "K 3p": {"electrons_per_atom": 6.0, "centre_eV": -15.82, "lower_mark_eV": -16.3, "upper_mark_eV": -15.6}, "In 5s": {"electrons_per_atom": 1.2, "centre_eV": -5.4, "lower_mark_eV": -9.3, "upper_mark_eV": -4.5}, "In 5p": {"electrons_per_atom": 2.0, "centre_eV": -3.38, "lower_mark_eV": -9.5, "upper_mark_eV": -1.3}, "Pb 6s": {"electrons_per_atom": 1.7, "centre_eV": -8.34, "lower_mark_eV": -10.7, "upper_mark_eV": -4.9}, "Pb 6p": {"electrons_per_atom": 2.6, "centre_eV": -2.0, "lower_mark_eV": -6.6, "upper_mark_eV": -0.7}}, "shares_within_0.3_eV_of_the_valence_band_top_percent": {"Pb 6p": 90, "Pb 6s": 4, "In 5p": 1, "the rest": 5}, "shares_within_0.3_eV_of_the_conduction_band_bottom_percent": {"Pb 6p": 72, "In 5p": 9, "Pb 6s": 4, "In 5s": 3, "the rest": 13}, "shares_of_the_highest_filled_state_percent": {"Pb 6p": 92, "Pb 6s": 3, "the rest": 5}, "shares_of_the_lowest_empty_state_percent": {"Pb 6p": 71, "In 5p": 14, "Pb 6s": 3, "the rest": 12}}, "ground_state": {"method": "r²SCAN", "program": "our DFT code", "energy_above_hull_meV_per_atom": 5, "magnetic_order": "none"}, "notes_on_the_results": {"notes": ["The highest energy at which Rb 4p holds most of the states is −12.70 eV, and the next band begins 1.65 eV above that. The highest energy at which K 3p holds most of the states is −15.50 eV, and the next band begins 0.10 eV above that."]}, "run_times": {"this_property": ["Our DFT code, r²SCAN single point with density of states (14 atoms, 5×5×5 k-mesh, 9×9×9 k-mesh for the density of states): 57 s on 16 vCPUs (Intel Xeon)."]}}